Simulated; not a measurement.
{"series": "Binding of L, with a charge of −1, to give Ti(IV) with 5 × L, at a net charge of −1", "what_changes": "the ligand L", "about": "These values are gathered from the members' own records, and the series may have further members that aren't given here. A pair of members is compared in the methods that have both. The methods disagree on it if two put it in opposite orders, each by more than any stated margin, and it's otherwise too close to tell if one is within that margin. Signs are counted likewise. A percentage is null where the mean size is within the margin. Agreement between methods doesn't show that they're right.", "quantities": [{"quantity": "log₁₀ K of binding, with 12 outer waters", "methods_and_checks": ["Single points in def2-TZVPD and SMD water, with any CCSD(T) in a local approximation (DLPNO) and near its basis limit, on B3LYP-D4's structures and vibrations of the lowest forms that a learned potential proposed, at 25 °C. Any CCSD(T) has ωB97M-V's outer waters. All methods share their arrangements, which scatter by about 6 kJ/mol a solute, so small differences between members may be chance. Against 553 binding constants that were measured, or follow from measured constants, ωB97M-V's values with 12 outer waters were 2.5 powers of ten off on average (50% of their mean size), with a mean error of +1.8. The other methods' average misses were: PBE0-D3(BJ) 3.3, r²SCAN-D4 2.9, CCSD(T) 2.5 (on 131). Between like-charged cases that differ only in the ion or the ligand, the 2741 changes were off by 67% of their measured mean size, and 92% of the 1754 of a power of ten or more had the right sign. Within one oxidation state, the 2708 changes were off by 67% of their measured mean size, and 92% of the 1736 of a power of ten or more had the right sign. The check of ωB97M-V, whose marks were 2 powers of ten, 50% and 85%, was missed.", "The local approximation can err more for a metal's oxo ions than for other species. On seven such reactions it was within 0.04 eV of canonical CCSD(T) for four, and off by 1.0, 2.2 and 2.3 powers of ten for the rest, the last being for HMnO₄'s pKa with no outer waters, which it puts at −2.0 against the canonical −4.3 (about 50% off)."], "members": [{"member": "chloride, as Cl⁻", "note": "[TiCl₄(H₂O)₂] + Cl⁻ ⇌ [TiCl₅(H₂O)]⁻ + H₂O.", "ωB97M-V": -4.3, "PBE0-D3(BJ)": -4.4, "r²SCAN-D4": -5.2, "CCSD(T)": -3.1}, {"member": "fluoride, as F⁻", "note": "[TiF₄(H₂O)₂] + F⁻ ⇌ [TiF₅(H₂O)]⁻ + H₂O.", "ωB97M-V": 6.3, "PBE0-D3(BJ)": 5.7, "r²SCAN-D4": 6.0, "CCSD(T)": 7.4}], "agreement": {"margin": 0.5, "all methods": {"on_each_member's_sign": {"agree": 2, "disagree": 0}, "on_each_pair's_order": {"agree": 1, "disagree": 0}}, "PBE0-D3(BJ) against ωB97M-V": {"on_each_member's_sign": {"agree": 2, "disagree": 0}, "on_each_pair's_order": {"agree": 1, "disagree": 0}, "mean_difference": -0.35, "mean_absolute_difference_as_percent_of_the_mean_size": 6.6, "mean_absolute_difference_in_changes_between_members_as_percent_of_their_mean_size": 4.7}, "r²SCAN-D4 against ωB97M-V": {"on_each_member's_sign": {"agree": 2, "disagree": 0}, "on_each_pair's_order": {"agree": 1, "disagree": 0}, "mean_difference": -0.6, "mean_absolute_difference_as_percent_of_the_mean_size": 11.3, "mean_absolute_difference_in_changes_between_members_as_percent_of_their_mean_size": 5.7}, "CCSD(T) against ωB97M-V": {"on_each_member's_sign": {"agree": 2, "disagree": 0}, "on_each_pair's_order": {"agree": 1, "disagree": 0}, "mean_difference": 1.15, "mean_absolute_difference_as_percent_of_the_mean_size": 21.7, "mean_absolute_difference_in_changes_between_members_as_percent_of_their_mean_size": 0.9}}}, {"quantity": "log₁₀ K of binding, with no outer waters", "methods_and_checks": ["Single points in def2-TZVPD and SMD water, with any CCSD(T) in a local approximation (DLPNO) and near its basis limit, on B3LYP-D4's structures and vibrations of the lowest forms that a learned potential proposed, at 25 °C. Each species' form was chosen by ωB97M-V, allowing for outer waters, and so needn't be its lowest without them, or in another method. Against 553 binding constants that were measured, or follow from measured constants, ωB97M-V's values with no outer waters were 9.3 powers of ten off on average (185% of their mean size), with a mean error of +9.3. The other methods' average misses were: PBE0-D3(BJ) 10.0, r²SCAN-D4 10.1, LC-ωPBE-D3(BJ) 10.4, CCSD(T) 9.1 (on 188). Between like-charged cases that differ only in the ion or the ligand, the 2741 changes were off by 121% of their measured mean size, and 93% of the 1754 of a power of ten or more had the right sign. Within one oxidation state, the 2708 changes were off by 120% of their measured mean size, and 93% of the 1736 of a power of ten or more had the right sign. The check of ωB97M-V, whose marks were 2 powers of ten, 50% and 85%, was missed.", "The local approximation can err more for a metal's oxo ions than for other species. On seven such reactions it was within 0.04 eV of canonical CCSD(T) for four, and off by 1.0, 2.2 and 2.3 powers of ten for the rest, the last being for HMnO₄'s pKa with no outer waters, which it puts at −2.0 against the canonical −4.3 (about 50% off)."], "members": [{"member": "chloride, as Cl⁻", "note": "[TiCl₄(H₂O)₂] + Cl⁻ ⇌ [TiCl₅(H₂O)]⁻ + H₂O.", "ωB97M-V": 5.7, "PBE0-D3(BJ)": 6.5, "r²SCAN-D4": 6.1, "LC-ωPBE-D3(BJ)": 6.1, "CCSD(T)": 6.9}, {"member": "fluoride, as F⁻", "note": "[TiF₄(H₂O)₂] + F⁻ ⇌ [TiF₅(H₂O)]⁻ + H₂O.", "ωB97M-V": 19.1, "PBE0-D3(BJ)": 19.1, "r²SCAN-D4": 20.0, "LC-ωPBE-D3(BJ)": 18.3, "CCSD(T)": 20.2}], "agreement": {"margin": 0.5, "all methods": {"on_each_member's_sign": {"agree": 2, "disagree": 0}, "on_each_pair's_order": {"agree": 1, "disagree": 0}}, "PBE0-D3(BJ) against ωB97M-V": {"on_each_member's_sign": {"agree": 2, "disagree": 0}, "on_each_pair's_order": {"agree": 1, "disagree": 0}, "mean_difference": 0.4, "mean_absolute_difference_as_percent_of_the_mean_size": 3.2, "mean_absolute_difference_in_changes_between_members_as_percent_of_their_mean_size": 6.0}, "r²SCAN-D4 against ωB97M-V": {"on_each_member's_sign": {"agree": 2, "disagree": 0}, "on_each_pair's_order": {"agree": 1, "disagree": 0}, "mean_difference": 0.65, "mean_absolute_difference_as_percent_of_the_mean_size": 5.2, "mean_absolute_difference_in_changes_between_members_as_percent_of_their_mean_size": 3.7}, "LC-ωPBE-D3(BJ) against ωB97M-V": {"on_each_member's_sign": {"agree": 2, "disagree": 0}, "on_each_pair's_order": {"agree": 1, "disagree": 0}, "mean_difference": -0.2, "mean_absolute_difference_as_percent_of_the_mean_size": 4.8, "mean_absolute_difference_in_changes_between_members_as_percent_of_their_mean_size": 9.0}, "CCSD(T) against ωB97M-V": {"on_each_member's_sign": {"agree": 2, "disagree": 0}, "on_each_pair's_order": {"agree": 1, "disagree": 0}, "mean_difference": 1.15, "mean_absolute_difference_as_percent_of_the_mean_size": 9.3, "mean_absolute_difference_in_changes_between_members_as_percent_of_their_mean_size": 0.7}}}, {"quantity": "the product's shortest bond from the centre to that ligand, in Å", "methods_and_checks": ["B3LYP-D4 in C-PCM water, with no outer waters. Each species' form was chosen by ωB97M-V, allowing for outer waters, and so needn't be its lowest without them, or in another method."], "members": [{"member": "chloride, as Cl⁻", "note": "In [TiCl₅(H₂O)]⁻.", "B3LYP-D4": 2.268}, {"member": "fluoride, as F⁻", "note": "In [TiF₅(H₂O)]⁻.", "B3LYP-D4": 1.814}]}]}